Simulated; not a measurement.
{"material": "amorphous Ge₃₃As₉Te₅₈", "nominal_atomic_percent": {"As": 9.0, "Ge": 33.0, "Te": 58.0}, "how_its_cells_were_made": "A learned potential (a NEP) cooled 6 melts of about 99 atoms (starting temperature 1200 K) at 0.7 K/ps, under 0.3 GPa, and another, PET-MAD, annealed them. VASP, in r²SCAN+rVV10 without spin, then relaxed each glass's atoms and volume at 0 K. The melts were cooled under a load, which was chosen to bring six trial glasses near their measured densities. So fast a quench leaves more disorder than a real glass has, and the composition may really crystallise or unmix.", "cell": "Number 6 of 6. One cell's values scatter about the glass's.", "atoms_in_the_cell": {"As": 10, "Ge": 33, "Te": 59}, "structure": {"method": "A learned potential's quench, last relaxed in r²SCAN+rVV10 by our DFT code.", "cubic_cell_side_angstrom": 14.837, "positions_angstrom": {"As": [[10.86, 7.7, 14.0], [3.43, 7.32, 5.76], [4.11, 12.63, 4.15], [6.22, 4.96, 12.06], [9.2, 14.78, 5.24], [2.94, 10.58, 3.23], [8.35, 2.22, 3.6], [4.76, 7.02, 2.64], [9.48, 5.73, 13.48], [4.2, 5.44, 8.98]], "Ge": [[6.63, 12.45, 0.49], [9.47, 9.93, 2.35], [10.49, 10.14, 12.06], [12.15, 9.58, 5.35], [12.61, 13.42, 11.55], [12.75, 7.9, 12.12], [6.44, 10.7, 11.88], [4.4, 12.45, 12.27], [9.25, 2.32, 10.37], [10.04, 6.67, 9.97], [2.37, 6.99, 1.9], [14.11, 2.42, 6.53], [8.17, 4.39, 2.38], [2.64, 4.8, 13.24], [6.09, 1.86, 4.5], [10.49, 1.59, 0.14], [12.75, 13.56, 5.66], [2.02, 1.06, 3.85], [6.28, 2.03, 7.96], [1.27, 14.49, 9.93], [11.98, 5.69, 6.73], [7.56, 14.63, 12.51], [14.6, 3.44, 1.91], [13.82, 11.36, 4.97], [7.63, 13.05, 2.82], [3.35, 3.32, 10.05], [5.07, 9.49, 2.6], [12.01, 2.31, 5.3], [14.09, 8.96, 1.63], [2.89, 9.75, 5.54], [0.96, 10.53, 12.06], [13.92, 1.02, 13.17], [0.73, 6.57, 13.56]], "Te": [[13.01, 13.61, 14.13], [8.03, 6.43, 3.81], [8.62, 2.17, 13.01], [0.3, 7.39, 11.11], [13.58, 3.37, 14.15], [11.49, 8.36, 3.15], [12.06, 0.31, 3.65], [6.62, 8.63, 8.97], [1.68, 0.51, 12.53], [13.41, 4.17, 8.36], [11.05, 4.75, 11.54], [6.21, 3.9, 0.72], [10.39, 13.05, 7.04], [0.71, 0.91, 1.59], [7.24, 4.18, 9.73], [10.15, 1.64, 7.06], [9.49, 5.92, 7.5], [6.62, 14.57, 6.07], [8.09, 0.84, 1.41], [10.49, 4.16, 1.08], [8.59, 8.76, 0.23], [2.27, 4.42, 1.31], [4.19, 6.59, 11.35], [2.11, 12.63, 13.67], [0.54, 7.5, 3.65], [11.53, 8.82, 9.84], [4.33, 1.32, 2.67], [11.74, 4.66, 4.32], [13.49, 7.82, 6.78], [1.82, 8.67, 14.75], [5.08, 10.36, 0.12], [3.67, 13.13, 9.74], [10.16, 12.4, 2.12], [3.61, 1.41, 8.33], [3.12, 10.41, 10.25], [5.78, 3.91, 6.01], [5.57, 6.52, 0.2], [10.43, 12.48, 10.63], [8.43, 12.18, 13.35], [8.13, 7.44, 11.59], [4.84, 11.35, 6.34], [7.29, 10.28, 3.91], [5.34, 14.48, 13.99], [0.77, 10.67, 6.82], [5.96, 7.59, 6.42], [2.07, 6.51, 7.9], [12.92, 10.3, 13.38], [14.23, 14.82, 7.46], [13.25, 6.45, 0.12], [14.56, 12.2, 10.24], [12.72, 1.09, 10.85], [14.32, 11.67, 2.53], [2.05, 13.79, 5.38], [7.22, 11.37, 9.36], [4.69, 2.79, 12.27], [9.93, 10.31, 6.5], [7.39, 0.09, 9.97], [1.31, 3.26, 5.13], [1.06, 3.44, 11.29]]}}, "density": {"method": "The volume that VASP's r²SCAN+rVV10 gave after the learned potential's quench.", "known_error": "It was about 4% under the measured density in 32 chalcogenide glasses and films.", "g_per_cm3": 5.43}, "thermal_conductivity": {"method": "Calculated by the harmonic theory of Allen and Feldman, in r²SCAN+rVV10 without spin, by our plane-wave PAW DFT code. That relaxed the cell's atoms again at its volume, to 0.003 eV/Å, and found its force constants by perturbation theory, at 300 eV and Γ. They were interpolated to 4×4×4 wavevectors. The long-ranged forces of the Born charges are left out in this cell, where the filled and empty levels at that k-point, which may be a defect's, lie within 0.5 eV, and the levels there are smeared by 0.05 eV. A mode's diffusivity sums its couplings to the others by the heat flux, and we gave that sum's delta function a Gaussian's standard deviation of 0.3 meV, which is four spacings of the lower half of the modes. The modes have Bose–Einstein statistics, and the structure is frozen at every temperature. Anharmonicity, the long free paths of sound waves, any electrons' heat and a film's interfaces are left out.", "known_error": "It usually reads low, and it failed its check on changes. For about 35 chalcogenide glasses and films at room temperature, it gave a median of about 0.75 of the measured value, and 0.6 to 1.15 for eight in ten. Most bulk selenides read about 0.7, as did Ge₂Sb₂Te₅, the best-measured film, while one laboratory's films and two Te-rich glasses mostly read high. It followed the changes among bulk Ge–Ga–Se glasses, but among like tellurides it did worse than assuming none. Other temperatures are unchecked, and many such glasses soften or crystallise below 600 K.", "at_300_k_w_per_m_k": 0.147, "along_x_y_and_z_at_300_k_w_per_m_k": [0.149, 0.164, 0.129], "by_temperature_w_per_m_k": {"100 K": 0.138, "150 K": 0.144, "200 K": 0.146, "250 K": 0.147, "300 K": 0.147, "400 K": 0.148, "500 K": 0.148, "600 K": 0.149}}, "run_times": ["r²SCAN+rVV10 relaxation, perturbation theory and Allen–Feldman sums in our DFT code (102 atoms): 3,140 s on 16 vCPUs (AMD EPYC)."]}